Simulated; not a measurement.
{"formula": "Rb2Y2PaS6", "space_group": "C2/m", "property": "orbital make-up of the electronic states", "method": {"name": "r²SCAN+rVV10, with Löwdin's projections of the states", "program": "our DFT code", "known_error": "In our tests on 61 crystals, our DFT code and VASP agreed within 0.05 eV on a centre and 1 point on a share nine times in ten, but another choice of orbitals often changes a share by 10 to 60% of itself, and typically moves a centre by 0.1 eV, or by 0.3 for an early metal's d and 0.7 for a metal's p."}, "notes": ["Our DFT code projects the states on free atoms' orbitals, made orthogonal by Löwdin's method, and our own script averages over energy, so counts and shares are approximate.", "A shell's centre is the mean energy of the middle 80% of its filled states, over all its element's atoms, and its marks are the means around their 10% and 90% points. Its count includes its share of the bonds, so a formally empty shell has one too.", "Energies are from the valence-band top, and states are counted down to −12 eV, or −17 for Rb 4p, Y 4d, Pa 6d and S 3p. A shell may have gaps between its marks, so its centre is a mean and needn't be a level. Weight in a distant band can pull a mark far out, and the centre too.", "In reality the 5f states of Pa are much changed by spin–orbit coupling and by correlation, which are left out, so their figures are only a rough guide.", "The shares of the highest filled and the lowest empty state are means over any states that are degenerate with them. Those within 0.3 eV can differ, since a flatter band nearby can outweigh that state.", "The rest of the states lies in shells that aren't named, such as most elements' outer s, or in no orbital, as between the atoms. Most metals' empty p shells aren't projected on, so their neighbours' counts and shares take in part of that weight.", "The d shells of Y and Pa are wide enough to take in part of the neighbours' states, so their weight in the filled states can be too high.", "These states are calculated without spin–orbit coupling, which would split Rb 4p.", "The remaining notes are on the crystal's structure and ground state.", "Few compounds of Pa have been made, so a missing competing phase is likelier than usual.", "A partly filled 5f shell has several states in r²SCAN, and a calculation can end in one that is up to 0.1 eV per atom above the lowest, with another gap and another ranking of the magnetic orders.", "r²SCAN puts the filled 5f levels of protactinium too high and the empty ones too low, so the real gap may be much wider than r²SCAN's.", "With spin–orbit coupling a gap in r²SCAN+rVV10 is usually too narrow, so it needn't be nearer the real one than the gap without.", "r²SCAN+rVV10 can choose the wrong magnetic order, or give one to a crystal that really has none."], "caution": "The crystal's structure or ground state is in some doubt; see the notes after the results.", "structure": {"cell": {"a": 6.972, "b": 12.074, "c": 8.094, "beta": 106.84}, "sites": [["Rb", "4g", 0, 0.1681, 0], ["Y", "4h", 0, 0.3338, 0.5], ["Pa", "2c", 0, 0, 0.5], ["S", "4i", 0.267, 0, 0.3101], ["S", "8j", 0.2289, 0.1665, 0.6896]], "relaxed_in": "r²SCAN+rVV10", "starting_structure": "a calculated one from the Alexandria database"}, "values": {"filled_shells": {"Rb 4p": {"electrons_per_atom": 6.0, "centre_eV": -12.08, "lower_mark_eV": -12.6, "upper_mark_eV": -11.9}, "Y 4d": {"electrons_per_atom": 1.7, "centre_eV": null, "lower_mark_eV": null, "upper_mark_eV": -3.1}, "Pa 6d": {"electrons_per_atom": 2.4, "centre_eV": null, "lower_mark_eV": null, "upper_mark_eV": -3.5}, "Pa 5f": {"electrons_per_atom": 1.8, "centre_eV": -1.33, "lower_mark_eV": -3.5, "upper_mark_eV": 0.0}, "S 3p": {"electrons_per_atom": 4.8, "centre_eV": -3.54, "lower_mark_eV": -4.6, "upper_mark_eV": -2.6}}, "shares_within_0.3_eV_of_the_valence_band_top_percent": {"Pa 5f": 95, "Y 4d": 2, "S 3p": 1, "the rest": 1}, "shares_within_0.3_eV_of_the_conduction_band_bottom_percent": {"Pa 5f": 41, "Y 4d": 33, "Pa 6d": 9, "S 3p": 7, "the rest": 9}, "shares_of_the_highest_filled_state_percent": {"Pa 5f": 100}, "shares_of_the_lowest_empty_state_percent": {"Y 4d": 46, "Pa 6d": 27, "S 3p": 12, "the rest": 15}, "other_spins_edge_below_the_valence_band_top_eV": 2.33, "other_spins_edge_above_the_conduction_band_bottom_eV": 0.1, "top_and_bottom_have_opposite_spins": false}, "ground_state": {"method": "r²SCAN+rVV10", "program": "our DFT code", "energy_above_hull_meV_per_atom": 12, "magnetic_order": "ferromagnetic", "kind_of_order_is_decided_in_this_method": false}, "notes_on_the_results": {"notes": ["Part of Y 4d lies far down, among the s bands, which pull its lower mark down to −13.1 eV, and can pull its centre too, which comes out at −4.78 eV, so neither is given as a value.", "Part of Pa 6d lies far down, among the s bands, which pull its lower mark down to −13.5 eV, and can pull its centre too, which comes out at −5.70 eV, so neither is given as a value.", "The highest energy at which Rb 4p holds most of the states is −11.73 eV, and the next band begins 6.50 eV above that.", "The remaining notes are on the crystal's structure and ground state.", "The ground state's moments on protactinium are the spins alone, without the orbital moments that spin–orbit coupling brings. The real moments on protactinium, and their order, may be quite different, or they may vanish.", "The magnetic order is undecided, since the lowest states are too close to rank with confidence."]}, "run_times": {"this_property": ["Our DFT code, r²SCAN+rVV10 single point with density of states (11 atoms, 100 k-points, 700-point k-mesh for the density of states, spin-polarised): 57 s on 16 vCPUs (AMD EPYC)."]}}